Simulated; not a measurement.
{"formula": "Ag6(PF6)F6", "space_group": "R-3", "property": "band gap", "method": {"name": "HSE06, without phonons or spin–orbit coupling", "program": "dft", "known_error": "In our tests HSE06 and r²SCAN disagreed on which magnets are half-metals, as on Co₂MnSi and Co₂FeSi, and we have no test of one spin's gap against measurement."}, "notes": ["HSE06 exaggerates a metal's splitting of the spins, and can make a half-metal of one that really has no such gap, or no moments.", "The calculation keeps the crystal's symmetry, so it could miss a gap that needs orbitals or charges to order, or atoms to pair.", "The remaining notes are on the crystal's structure and ground state.", "Without a U, r²SCAN can turn an insulating oxide or halide with moments into a metal.", "r²SCAN can give a metal moments that are too large, or that the real one lacks, and can choose the wrong order."], "caution": "The crystal's structure or ground state is in some doubt; see the notes after the results.", "values": {"band_gap_eV": 0.0, "gap_of_one_spin_eV": 3.23, "sizes_of_the_largest_moments_within_atomic_spheres_μB": {"Ag": 0.11}}, "structure": {"cell": {"a": 10.162, "c": 9.774}, "sites": [["Ag", "18f", 0.0343, 0.2412, 0.6434], ["P", "3a", 0, 0, 0], ["F", "18f", 0.0174, 0.2319, 0.3926], ["F", "18f", 0.0571, 0.1492, 0.9045]], "relaxed_in": "r²SCAN", "starting_structure": "a calculated one from the Open Quantum Materials Database"}, "ground_state": {"method": "r²SCAN", "program": "dft", "energy_above_hull_meV_per_atom": 36, "band_gap_eV": 0.0, "magnetic_order": "ferromagnetic", "kind_of_order_is_decided_in_this_method": false}, "notes_on_the_results": {"notes": ["It is a half-metal in HSE06: the majority spin has a gap of 3.23 eV, with the Fermi level about 0.5 eV above the gap's lower edge.", "In r²SCAN it is a half-metal too.", "The remaining notes are on the crystal's structure and ground state.", "The magnetic order is undecided, since a rougher run with opposed spins, which are slight within the atomic spheres, ended near or below parallel spins and wasn't followed up.", "The ground state's Fermi level lies about 0.2 eV below a gap of about 1.5 eV, with 1 hole between them for every 19 atoms."]}, "run_times": {"this_property": ["HSE06 single point with band energies (19 atoms, 54 k-points, bands at 8 k-points, spin-polarised): 6.2 min on 16 vCPUs (AMD EPYC).", "PBEsol+U single point (19 atoms, 3×3×3 k-mesh, spin-polarised): 12 s on 4 vCPUs (AMD EPYC).", "HSE06 single point (19 atoms, 54 k-points, spin-polarised): 2.4 min on 16 vCPUs (AMD EPYC).", "Together these used 2.3 vCPU-hours."]}}